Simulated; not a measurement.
{"fragment": "Mo(N(CH3)2)", "formula": "MoC2H6N", "face": "hexagonal MoSi₂(10-11)", "about": "Part of a network of reactions for the thermal atomic layer deposition of MoSi2 on itself. The slab was cut from the crystal at rev-vdW-DF2's lattice (a = 4.612, c = 6.600 Å), and is 6.8 Å thick, with its lowest 45% of atoms held and Si outermost. In rev-vdW-DF2 it had the lowest surface energy, by only 0.7%, of 24 endings of 6 low-index faces that aren't polar, each in its smallest cell, at chemical potentials midway between those of the film's equilibria with its two neighbouring solids. In rev-vdW-DF2's tests of this slab with Cl, CO and an adatom, a finer k-mesh than the energies' moved an energy of adsorption by up to 0.02 eV (1.5%), a wider cell (where the site was the same) by 0.02 eV (1.3%), and more held layers by 0.03 eV (2.0%), where the percentages are of those energies' mean size. The solid MoSi2 of a cycle's reactions is the usual form, against which this one's static energy is +0.028 eV an atom in rev-vdW-DF2. The film is taken to be this form of the crystal, though it may grow in another, or be amorphous.", "method": "Plane-wave PAW DFT. rev-vdW-DF2 made the structures and vibrations, from starts that learned potentials proposed, and r²SCAN+rVV10, optB88-vdW and RPBE are single points on those structures. optB88-vdW is close kin to rev-vdW-DF2, so their agreement shows little, and RPBE has no dispersion, so it binds large fragments too weakly. A star marks what is adsorbed. Each fragment is alone in its cell on a clean face, where a film that grows is crowded and rough. Energies are electronic, with no zero-point energy unless they say so. The slab is Mo18Si42, with its lowest 27 atoms held, in a cell of 1.07 nm² by 25 Å, with a dipole correction. Its k-mesh is 2×2 shifted for structures and 3×3 for energies, which are extrapolated from a Gaussian smearing of 0.2 eV. Each energy had a search for lower electronic states. rev-vdW-DF2's also tested for a magnet, and the other methods have spin only where it found one. Free molecules and solids were relaxed in rev-vdW-DF2 too, in cells and meshes of their own, and each method has one cutoff for them and the slab. Atoms count as bonded within 1.22 times the sum of their covalent radii plus 0.1 Å, and hollows of different stacking aren't told apart. Wavenumbers are with the slab held still, so by the reduced mass the stretch of a bond to one of its atoms is too low, by up to about half where that atom is much the lighter.", "search": "The learned potential PET-MAD relaxed 112 starts, which were made by docking it at random sites. It then tried 64 changes to the lowest. Another learned potential relaxed 144 more starts. DFT relaxed 5 of the proposed structures.", "known_errors": ["Against 9 binding energies of H, O and small molecules on Ru, Rh and Ir, derived from measurements, the mean absolute error was 0.33 eV (29% of the mean size) in rev-vdW-DF2, 0.49 (43%) in r²SCAN+rVV10, 0.33 (29%) in optB88-vdW and 0.29 (25%) in RPBE. In rev-vdW-DF2, all of them were too strong. RPBE's error is mostly that of NH₃ and two alkanes, which it binds too weakly or not at all. In rev-vdW-DF2, 7 differences between them of over 0.2 eV (0.61 on average) were 25% off, and 100% had the right sign. So rev-vdW-DF2 missed our pass mark (0.2 eV and 25%, with differences under 50% off and 85% right in sign). Trends between faces are barely tested. No measured case had a halogen, a precursor or a large ligand, or was on Mo or a compound.", "In all 26 whole reactions that were checked against tabulated enthalpies (of metal halides, carbonyls and RuO₄), all four methods put the way from the gaseous precursor to the film too far uphill, by a mean 1.6 to 1.9 eV a molecule (47% to 57% of the mean size). Their spread doesn't show this error, and how it's shared among the steps is unknown.", "A random 75 early fragments were searched again, about three times as hard and from another seed. In rev-vdW-DF2 that found a state over 0.1 eV lower (3% of a mean formation energy) in 6 of them, by at most 0.8 eV. The larger ones among them had had about 50 to 65 starts on PET-MAD, where later ones have 112."], "formation_energy_eV": {"reaction": "Mo(solid) + 2 CH4(g) + NH3(g) → Mo(N(CH3)2)* + 2.5 H2(g)", "rev-vdW-DF2": 1.43, "r²SCAN+rVV10": 1.48, "optB88-vdW": 1.33, "RPBE": 2.12, "range": "0.79 eV, 50% of their mean size (0.15 eV without RPBE)", "signs": "agree"}, "in_rev-vdW-DF2": {"bonded": "Mo to 1 Mo and 3 Si", "bonds_to_the_slab_Å": {"Mo1–Si(s)": [2.33, 2.43, 2.43], "Mo1–Mo(s)": [2.65]}, "own_bonds_Å": {"Mo1–N6": 1.95, "C2–N6": 1.45, "N6–C7": 1.45}, "bader_charge_e": 0.2, "bader_charges_e": {"Mo1": 0.53, "C2": 0.33, "N6": -1.07, "C7": 0.34}, "work_function_eV": {"clean": 5.07, "with_it": 4.17}, "d_band_centre_of_the_bonded_atoms_when_clean_eV": -0.1, "largest_move_of_a_slab_atom_Å": 0.43, "wavenumbers_cm-1": "42 58 74 125 171 174 202 224 252 287 306 547 928 1032 1046 1093 1149 1233 1383 1404 1408 1425 1428 1446 2875 2880 2923 2930 2972 3011", "poses_and_their_eV_above_it_on_the_structures_mesh": [["Mo to 1 Mo and 3 Si", 0.0], ["Mo to 3 Mo and 3 Si", 0.06], ["Mo to 1 Mo and 4 Si", 0.14]], "structure_Å": "Mo1 0.00 0.00 0.84; C2 0.27 1.49 3.36; H3 1.11 2.20 3.50; H4 -0.53 2.02 2.82; H5 -0.12 1.21 4.36; N6 0.70 0.32 2.63; C7 1.76 -0.44 3.26; H8 2.66 0.19 3.39; H9 2.03 -1.31 2.65; H10 1.45 -0.79 4.26; Mo(s) 1.68 -0.47 -1.16; Si(s) -0.20 1.33 -1.19; Si(s) -2.29 0.02 0.04; Si(s) -0.56 -2.14 0.08"}, "run_times": ["a search for a fragment's poses with the learned potential PET-MAD (70 atoms): 577 s on 16 vCPUs (Intel Xeon).", "relaxations with a learned potential, and not DFT (70 atoms): 27 s on one shared H100.", "rev-vdW-DF2 relaxation of a slab, 6 runs (60 to 70 atoms): 35 to 593 s each on 16 vCPUs (AMD EPYC, Intel Xeon).", "rev-vdW-DF2 single point on a slab, with a search for lower electronic states, 4 runs (60 to 70 atoms): 21 to 159 s each on 16 vCPUs (AMD EPYC, Intel Xeon).", "r²SCAN+rVV10 single point on a slab, with a search for lower electronic states, 2 runs (60 to 70 atoms): 94 to 147 s each on 16 vCPUs (Intel Xeon).", "optB88-vdW single point on a slab, with a search for lower electronic states, 2 runs (60 to 70 atoms): 33 to 38 s each on 16 vCPUs (AMD EPYC, Intel Xeon).", "RPBE single point on a slab, with a search for lower electronic states, 2 runs (60 to 70 atoms): 33 to 94 s each on 16 vCPUs (Intel Xeon).", "rev-vdW-DF2 force constants of an adsorbate by finite differences in the DFT code, 2 runs (70 atoms): 399 to 467 s each on 16 vCPUs (AMD EPYC, Intel Xeon)."]}